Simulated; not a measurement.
{"formula": "KNa2O(OH)", "space_group": "I4mm", "property": "point defect", "of": {"defect": "F on O's site", "site": ["O", "2a", 0, 0, 0.364]}, "method": {"name": "HSE06 supercell at one k-point, with the atoms held where r²SCAN left them after a search in PBEsol, and corrected for its size", "program": "VASP 6.6.1, with our DFT code for the band gap and the permittivities, and pydefect 0.10.1 for the correction"}, "notes": ["Charges from +1 to −1 were calculated, in a supercell of 54 atoms whose images lie 9.8 Å apart. There, at one mean-value k-point, away from Γ, VASP relaxed twelve defect structures with PBEsol, and then, with r²SCAN, the best at each charge that the defect held. A relaxation stops, often at its first step in the second functional, once it is predicted to gain under 4 meV more in the first or 8 meV in the second, and that gain is counted. One that runs out of steps may have up to 50 meV left. The size correction (after Kumagai and Oba) uses a static permittivity of 8.2 to 14.2 by axis. Of two sites it is on the one that is lowest at a charge of +1, by 0.04 eV in PBEsol. Its other charges were started only there, and on another site its levels may differ.", "Only the nearest neighbours are listed, so longer bonds may be left out.", "The remaining notes are on the crystal's structure and ground state.", "The gap in r²SCAN is typically 20 to 30% too narrow, by our tests."], "caution": "Some of these results are doubtful; see the notes after them.", "values": {"host_band_gap_eV": 3.84, "stable_charges": [1, -1], "further_charges_may_be_stable": true, "transition_levels": [{"charges": "+1/-1", "above_valence_band_eV": 3.77, "below_conduction_band_eV": 0.07}]}, "structure": {"cell": {"a": 3.901, "c": 10.448}, "sites": [["K", "2a", 0, 0, 0], ["Na", "4b", 0, 0.5, 0.2416], ["O", "2a", 0, 0, 0.364], ["O", "2a", 0, 0, 0.6302], ["H", "2a", 0, 0, 0.4601]], "relaxed_in": "r²SCAN", "starting_structure": "a calculated one, made by putting other elements into a structure from the Materials Project or the Crystallography Open Database and relaxing it with the learned potential PET-OMat"}, "ground_state": {"method": "r²SCAN", "program": "our DFT code", "energy_above_hull_meV_per_atom": 41, "magnetic_order": "none"}, "notes_on_the_results": {"notes": ["VASP then ran HSE06 on three of the defect's structures and on the perfect cell, with the atoms held. Those are the states that were stable in r²SCAN or might become so, and the hybrid hasn't tested any other charge. The valence-band top is the perfect cell's highest level, moved by r²SCAN's step from its k-point to the true top, and the gap of 3.8 eV is HSE06's by our DFT code.", "As the Fermi level rises through the gap, the defect's charge goes from +1 to −1. (+1/−1) lies 3.77 eV above the valence-band top and 0.07 eV below the conduction-band bottom. It takes more than one electron at once, but there the charge 0 lies 0.03 eV higher by a hydrogen-like estimate, so near that a negative U isn't shown.", "Counting from the valence-band top, the study from r²SCAN's energies, in the same gap, has (+1/−1) at 3.65 eV.", "At a charge of +1, it has 1 H at 2.07 Å and 4 Na at 2.27 Å, where O had 1 H at 1.00 Å and 4 Na at 2.33 Å, and one H atom has moved 0.9 Å away from the defect's site. At a charge of −1, it has 4 Na at 2.10 to 2.28 Å, 1 H at 2.79 Å and 2 K at 2.86 Å, where O had 1 H at 1.00 Å and 3 Na at 2.33 Å, and lies 0.6 Å off the site, and one H atom has moved 2.2 Å off its site.", "At a charge of +1, HSE06 leaves a force of 0.7 eV/Å, net of any in the perfect cell, on an atom, so that state might gain up to some tenths of an eV by relaxing.", "The level (+1/−1) lies so near the conduction-band bottom that the charge −1 may not be stable. HSE06 often makes so wide a gap too narrow, by a few tenths of an eV or, in the widest, by over 2 eV, so levels may lie further from one edge or both than is given, and one just inside the true gap may be missed."], "on_the_method": {"known_error": "Twenty donors' levels were 0.13 eV from measured ones on average, but the eight deeper than 0.1 eV were 0.3 off and the worst 1.2."}}, "run_times": {"this_property": ["Our DFT code, r²SCAN single point (6 atoms, 128 k-points): 5 s on 4 vCPUs (Intel Xeon).", "Our DFT code, HSE06 single point with band energies, 2 runs (6 atoms, 147 k-points): 2.6 min (bands at 2 k-points) and 2.7 min (bands at 1 k-point) on 16 vCPUs (Intel Xeon).", "Our DFT code, r²SCAN single point with band energies (6 atoms, 243 k-points, bands at 4 k-points): 5 s on 4 vCPUs (Intel Xeon).", "Our DFT code, r²SCAN DFPT Γ-point phonons, permittivity and Born charges with their ground state (6 atoms, 128 k-points, further k-points of its own for the field's response): 17 s on 4 vCPUs (Intel Xeon).", "pydefect, finite-size charge corrections, 13 runs: 2 to 3 s each on 4 vCPUs (AMD EPYC), summing to 32 s.", "Its runs, timed or not, include those on the perfect crystal, and the semilocal search for the defect's structures."]}}